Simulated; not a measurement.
{"what": "The passage of one Li atom through monolayer 1H-WS₂ with two S vacancies, one in each face and as close as they can be.", "series": ["Metals through monolayer 1H-WS₂ with two S vacancies, one in each face and as close as they can be (the metal changes)", "Li through openings in monolayer 1H-WS₂ (the opening changes)", "Li through sheets with two chalcogen vacancies, one in each face and as close as they can be (the sheet changes)"], "method": "Plane-wave PAW DFT in our DFT code, with a smooth cutoff about 330 eV, Gaussian smearing of 0.01 eV, a dipole correction and a search for lower electronic states at each minimum and top. Structures, and every value that names no other method, are from r²SCAN+rVV10 on Γ alone, at its own lattice constant. The values of HSE06+rVV10, rev-vdW-DF2, RPBE are single points at those structures, and not their own minima or saddles. HSE06's rVV10 has our DFT code's own fitted damping. RPBE has no dispersion. Each value under energies includes the change that r²SCAN+rVV10 gave on a Γ-centred 3×3 k-mesh. The periodic cell is neutral, with one guest, and the sheet free-standing, with no substrate, metal film or field. Energies are static, with no zero-point or thermal terms, and with collinear spin and no spin–orbit coupling.", "search": "The learned potential PET-MAD-S 1.6 proposed the structures: it dropped the atom on up to ten spots of each face (or of one, where they're alike) and put it at 16 random places in the sheet, all within 2.4 Å of the defect's middle, and relaxed 11 ways through, of which 2 had their minima relaxed in DFT. The minima and tops given here were then relaxed in r²SCAN+rVV10, with every atom free and the cell fixed, the tops by a climbing elastic band. The atom was also dropped into the widest channel in r²SCAN+rVV10 itself. The path is the lowest over all those hops, which may be joined through copies by symmetry. Hops that looked far lower than the highest weren't climbed. No path was tried on which the atom stays behind in place of one of the sheet's, so a lower route may exist.", "lab_check": "The barriers are unchecked, as we found no measured one for a metal's passage through a known opening. Against related measurements, mostly on supported sheets or bulk crystals, r²SCAN+rVV10 missed two of our marks. Taking a top under the free atom's energy plus 0.3 eV as passable, it gave 4 of 5 reported outcomes (3 of them inferred with DFT's help), but not the only one that was blocked, Au at bilayer silica. For K on graphene it gave a binding 46% (0.46 eV) stronger, and a height just over 7% lower, than those on graphite, against marks of 25% and 7%. It met our marks on 6 bond lengths in graphene's holes (1.2% off on average; 4 are EXAFS fits of N-doped carbon powders) and on adatoms' sites and magnetism (5 of 6 right, but not Co's site).", "known_errors": "The search can miss a lower path or minimum. A second one, with other random starts and twice the effort, moved 5 of 58 random cases' barriers by over 0.1 eV: one down by 0.4 eV (53%), and four up by 8 to 14%. Another learned potential led DFT to a barrier over 0.1 eV lower in 2 of 27 (by 4 to 5%), and to such a deeper minimum in 1 of 28 (by 7% of its binding). Cells about twice as large moved 10 barriers by 0.05 eV on average (1.5% of their mean, but 45% of the smallest), and their binding energies by up to 7%, though the cases that depend most on the k-mesh weren't among them. In 4 cases VASP, on the same structures, differed by up to 0.02 eV in the barrier (at most 8%) and up to 0.13 eV in the binding energy (29% of that one).", "definitions": "A minimum counts if the guest has pulled none of the sheet's atoms from its place and lies within 3.2 Å of the defect's axis, or else only where no other was found. A landing is the lowest such one that an atom dropped from that side relaxed into, which can lie within the sheet, or at which the proposed paths stopped at over 2.1 Å from the middle on that side, if the way from there has the same top. A barrier is the path's top over that landing, so it leaves out the energy to get away again afterwards. The binding energy is the free atom's and the empty sheet's, less that of the deepest minimum that counts, which needn't lie on the path. A height is over the sheet's middle plane, as that lies about the atom. The solid metal is bcc Li.", "empty_sheet": {"cell": "W27S52", "unstrained_lattice_constant_A": 3.17, "faces_are_alike": true, "widest_straight_channel_radius_to_the_nuclei_A": 1.73, "cell_moment_muB": {"r²SCAN+rVV10": 0.0, "HSE06+rVV10": 0.0, "rev-vdW-DF2": 0.0, "RPBE": 0.0}, "highest_filled_and_lowest_empty_level_from_the_upper_vacuum_eV": {"r²SCAN+rVV10": [-5.91, -4.51], "HSE06+rVV10": [-6.18, -4.34]}, "about": "This is the lowest form that was found from starts near the plain cut. One whose atoms have hopped to other sites could be lower.", "largest_move_as_the_opening_relaxed_A": 0.19}, "free_atom_moment_muB": {"r²SCAN+rVV10": 1.0, "HSE06+rVV10": 1.0, "rev-vdW-DF2": 1.0, "RPBE": 1.0}, "energies": {"barrier_from_above_eV": {"r²SCAN+rVV10": 5.1, "HSE06+rVV10": 5.1, "rev-vdW-DF2": 4.98, "RPBE": 5.08}, "binding_energy_eV": {"r²SCAN+rVV10": 2.38, "HSE06+rVV10": 2.45, "rev-vdW-DF2": 2.21, "RPBE": 1.95}, "top_over_the_free_atom_eV": {"r²SCAN+rVV10": 2.72, "HSE06+rVV10": 2.65, "rev-vdW-DF2": 2.77, "RPBE": 3.13}, "deepest_minimum_over_the_solid_metal_eV": {"r²SCAN+rVV10": -0.76}, "top_over_the_solid_metal_eV": {"r²SCAN+rVV10": 4.34}, "deepest_minimum_over_an_adatom_on_the_perfect_sheet_eV": {"r²SCAN+rVV10": -0.93, "HSE06+rVV10": -1.03, "rev-vdW-DF2": -0.92, "RPBE": -1.01}, "top_over_an_adatom_on_the_perfect_sheet_eV": {"r²SCAN+rVV10": 4.17, "HSE06+rVV10": 4.07, "rev-vdW-DF2": 4.06, "RPBE": 4.08}}, "agreement": {"barrier_from_above": "The 4 functionals span 0.12 eV (2% of r²SCAN+rVV10's value), and agree on the sign.", "binding_energy": "The 4 functionals span 0.50 eV (21% of r²SCAN+rVV10's value), and agree on the sign.", "top_over_the_free_atom": "The 4 functionals span 0.48 eV (18% of r²SCAN+rVV10's value), and agree on the sign."}, "rates": {"about": "log₁₀ of the passages a second of an atom at the upper landing, by Arrhenius's law with an assumed, and not calculated, attempt frequency of 10¹³ per second. It leaves out getting away on the far side, and the atom's leaving by easier ways.", "at_100_C": {"r²SCAN+rVV10": -55.9, "HSE06+rVV10": -55.9, "rev-vdW-DF2": -54.3, "RPBE": -55.6, "spread_in_decades": 1.6}, "at_400_C": {"r²SCAN+rVV10": -25.2, "HSE06+rVV10": -25.2, "rev-vdW-DF2": -24.3, "RPBE": -25.0, "spread_in_decades": 0.9}}, "landing_from_above": {"height_A": 2.5, "nearest_neighbours_A": {"S": [2.62, 2.62], "W": [2.93, 2.94]}, "guest_hirshfeld_moment_muB": 0.01, "guest_bader_charge_e": 0.92, "largest_move_of_a_sheet_atom_A": 0.1, "cell_moment_muB": {"r²SCAN+rVV10": 1.0, "HSE06+rVV10": 1.0, "rev-vdW-DF2": 1.0, "RPBE": 1.0}, "highest_filled_and_lowest_empty_level_from_the_upper_vacuum_eV": {"r²SCAN+rVV10": [-4.64, -4.16], "HSE06+rVV10": [-4.93, -4.0]}}, "top_of_the_path": {"height_A": -0.0, "nearest_neighbours_A": {"W": [2.17, 2.17, 2.22], "S": [2.34, 2.34, 2.34, 2.34, 2.38, 2.38]}, "guest_hirshfeld_moment_muB": 0.04, "guest_bader_charge_e": 0.8, "largest_move_of_a_sheet_atom_A": 0.33, "cell_moment_muB": {"r²SCAN+rVV10": 1.0, "HSE06+rVV10": 1.0, "rev-vdW-DF2": 1.0, "RPBE": 1.0}, "highest_filled_and_lowest_empty_level_from_the_upper_vacuum_eV": {"r²SCAN+rVV10": [-5.42, -4.94], "HSE06+rVV10": [-5.68, -4.79]}, "energy_of_bending_the_sheet_alone_eV": 2.45}, "path": {"about": "From above to below, in r²SCAN+rVV10, without the finer mesh. Energies count from the landing from above, and the images' include the smearing's entropy.", "steps": [{"minimum_eV": 0.0, "height_A": 2.5, "nearest_neighbours_A": {"S": [2.62, 2.62], "W": [2.93, 2.94]}}, {"hop": "climbed", "top_eV": 5.08, "images_height_A": [2.5, 3.06, 3.21, 1.75, -0.0, -1.53, -3.2, -2.98, -2.5], "images_eV": [0.0, 0.23, 0.3, 2.0, 5.08, 2.51, 0.3, 0.18, 0.0], "images_cell_moment_muB": [1.0, 1.0, 1.0, 1.0, 1.0, 1.0, 1.0, 1.0, 1.0]}, {"minimum_eV": 0.0, "height_A": -2.5, "nearest_neighbours_A": {"S": [2.62, 2.62], "W": [2.93, 2.94]}}], "crosses_this_far_from_the_axis_A": 3.6, "higher_paths_tops_eV": [5.66]}, "structures": {"about": "Cartesian positions in Å, from r²SCAN+rVV10, of the guest and of 24 of the sheet's atoms about its way.", "cell": [[14.265, 8.236, 0.0], [-14.265, 8.236, 0.0], [0.0, 0.0, 17.0]], "empty": ["W 3.12 -1.80 0.00", "S 4.73 -2.73 -1.56", "W 1.42 0.82 0.00", "S 3.05 0.02 1.56", "S 3.05 0.02 -1.56", "W -1.42 0.82 0.00", "S -1.54 2.64 1.56", "S -1.54 2.64 -1.56", "S 1.54 2.64 1.56", "S 1.54 2.64 -1.56", "W -1.56 -4.54 0.00", "S 0.00 -5.48 1.56", "S 0.00 -5.48 -1.56", "W -3.12 -1.80 0.00", "S -1.51 -2.65 1.56", "S -1.51 -2.65 -1.56", "W 1.56 -4.54 0.00", "W 0.00 -1.64 0.00", "S 1.51 -2.65 1.56", "S 1.51 -2.65 -1.56", "S -4.73 -2.73 1.56", "S -4.73 -2.73 -1.56", "S -3.05 0.02 1.56", "S -3.05 0.02 -1.56"], "landing_from_above": ["Li -0.62 -0.37 2.50", "W 3.13 -1.83 0.00", "S 4.74 -2.74 -1.56", "W 1.37 0.81 0.02", "S 3.04 0.00 1.56", "S 3.04 0.01 -1.55", "W -1.41 0.91 -0.03", "S -1.55 2.68 1.56", "S -1.55 2.70 -1.58", "S 1.52 2.64 1.57", "S 1.52 2.63 -1.55", "W -1.56 -4.54 0.00", "S 0.01 -5.48 1.56", "S 0.00 -5.48 -1.56", "W -3.11 -1.80 -0.01", "S -1.50 -2.65 1.55", "S -1.52 -2.67 -1.56", "W 1.58 -4.56 -0.01", "W 0.07 -1.69 -0.03", "S 1.54 -2.69 1.56", "S 1.56 -2.70 -1.58", "S -4.72 -2.72 1.55", "S -4.72 -2.73 -1.55", "S -3.04 0.03 1.55", "S -3.06 0.02 -1.56"], "top_of_the_path": ["Li 0.00 -3.56 0.00", "W 3.16 -1.78 0.00", "S 4.75 -2.75 -1.55", "W 1.46 0.89 0.00", "S 3.08 0.03 1.56", "S 3.08 0.03 -1.56", "W -1.46 0.89 0.00", "S -1.54 2.68 1.58", "S -1.54 2.68 -1.58", "S 1.54 2.68 1.58", "S 1.54 2.68 -1.58", "W -1.87 -4.65 0.00", "S 0.00 -5.42 1.49", "S 0.00 -5.42 -1.49", "W -3.16 -1.78 0.00", "S -1.53 -2.64 1.51", "S -1.53 -2.64 -1.51", "W 1.87 -4.65 0.00", "W 0.00 -1.34 0.00", "S 1.53 -2.64 1.51", "S 1.53 -2.64 -1.51", "S -4.75 -2.75 1.55", "S -4.75 -2.75 -1.55", "S -3.08 0.03 1.56", "S -3.08 0.03 -1.56"]}, "notes_on_the_results": {"doubts": ["The path crosses the sheet about 3.6 Å from the defect's middle, and so beside the opening."]}, "run_times": ["relaxation with r²SCAN+rVV10 in our DFT code (3 atoms): 5 s on 8 vCPUs (AMD EPYC).", "starting structures, relaxed by the learned potential PET-MAD-S 1.6 (79 atoms): 45 s on 4 vCPUs (AMD EPYC).", "r²SCAN+rVV10 relaxations in our DFT code, with searches for lower electronic states, 20 runs (79 to 80 atoms): 65 to 195 s each on 16 vCPUs (AMD EPYC).", "a search for resting places and paths, by the learned potential PET-MAD-S 1.6 (80 atoms): 1,024 s on 8 vCPUs (AMD EPYC).", "r²SCAN+rVV10 climbing elastic band in our DFT code, with a search for lower electronic states at its top, 2 runs (80 atoms): 794 to 981 s each on 16 vCPUs (AMD EPYC).", "single points in our DFT code, with searches for lower electronic states, by r²SCAN+rVV10, rev-vdW-DF2, RPBE, 4 runs (1 to 80 atoms): 42 to 806 s each on 16 vCPUs (AMD EPYC).", "HSE06+rVV10 single point in our DFT code, started from r²SCAN+rVV10's, with searches for lower electronic states (80 atoms): 27 s on one H100.", "HSE06+rVV10 single point in our DFT code, started from r²SCAN+rVV10's, with searches for lower electronic states, 3 runs (1 to 80 atoms): 14 to 28 s each on one H200.", "single points in our DFT code, with searches for lower electronic states, by r²SCAN+rVV10 (79 atoms): 103 s on 16 vCPUs (AMD EPYC).", "r²SCAN+rVV10 relaxation of the solid metal in our DFT code (1 atoms): 13 s on 8 vCPUs (AMD EPYC)."]}